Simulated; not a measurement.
{"formula": "Y2W3O12", "space_group": "Pbcn", "property": "refractive index and optical absorption", "method": {"name": "r²SCAN by independent particles, moved to HSE06's gap, without excitons, local fields, phonons or spin–orbit coupling", "program": "dft", "known_error": "In our tests on 54 crystals with direct gaps over 1.2 eV, it missed the refractive index measured below the gap by 3% on average, while Abbe numbers were about a quarter too high, and absorption near the edge was often only half the measured."}, "notes": ["If p, d or f levels of W form a band edge, spin–orbit coupling mixes them, which can brighten a weak or forbidden transition, though not one that parity forbids.", "The onsets share the error of HSE06's gap. In our tests on 35 oxides of early transition metals to which it gave over 4 eV, HSE06's gap was always wider than the measured one, mostly an edge of absorption, by 1.0 eV on average.", "Coordinates of k are in the reciprocal axes of the conventional cell.", "The remaining notes are on the crystal's structure and ground state.", "A real form can lie above another if it is made at high pressure or temperature. DFT can also misrank two forms, as r²SCAN puts rutile above anatase, and hcp Co above bcc.", "In a wide-gap oxide of Ti, V, Nb, Ta, Mo or W, the gap in r²SCAN is typically 0 to 15% below the measured edge of absorption, by our tests."], "caution": "The crystal's structure or ground state is in some doubt; see the notes after the results.", "structure": {"cell": {"a": 14.05, "b": 10.05, "c": 10.158}, "sites": [["Y", "8d", 0.1179, 0.2508, 0.032], ["W", "4c", 0, 0.5256, 0.25], ["W", "8d", 0.143, 0.1085, 0.3844], ["O", "8d", 0.0329, 0.1802, 0.431], ["O", "8d", 0.0616, 0.3727, 0.8646], ["O", "8d", 0.0831, 0.4232, 0.1662], ["O", "8d", 0.139, 0.0658, 0.9121], ["O", "8d", 0.1627, 0.1394, 0.2145], ["O", "8d", 0.236, 0.18, 0.4794]], "relaxed_in": "r²SCAN", "starting_structure": "a calculated one from the Materials Project"}, "values": {"refractive_index_at_long_wavelengths": 1.69, "electronic_permittivity": 2.87, "refractive_index_at_589_nm": 1.72, "birefringence_at_long_wavelengths": 0.005, "birefringence_at_589_nm": 0.006, "abbe_number": 37, "onset_of_direct_absorption_at_1_per_μm_eV": 6.27, "onset_above_band_gap_eV": 0.1, "onset_of_direct_absorption_at_10_per_μm_eV": 6.46, "direct_absorption_at_589_nm_per_μm": 0, "efficiency_of_an_ideal_solar_cell_0.5_μm_thick_by_direct_absorption_percent": 0.0}, "ground_state": {"method": "r²SCAN", "program": "dft", "energy_above_hull_meV_per_atom": 17, "magnetic_order": "none"}, "notes_on_the_results": {"notes": ["Every transition is moved up by 1.09 eV, which makes the least direct gap 6.23 eV, as in HSE06. The band gap in HSE06 is 6.18 eV, and without phonons nothing is absorbed between the two.", "The transition across r²SCAN's least direct gap, at the zone-boundary point k = (0, 0.5, 0), is weak: its Kane energy 2|p|²/m is 0.16 eV, as a mean over polarisations (0.05 along a, 0.09 along b and 0.35 along c). Several states lie at each end, and the Kane energy is summed over those at one end. The first transition at that point whose mean Kane energy is 1 eV or more lies 0.28 eV higher.", "The polarisations' onsets lie close together: their spread, from where one reaches 1 per μm to where all do, is 0.04 eV.", "Up to 13 eV, the mean ε₂, smoothed, has peaks of 5.4 at 7.1 eV, 3.3 at 8.4 eV and 3.8 at 11.2 eV.", "The remaining notes are on the crystal's structure and ground state.", "The crystal lies 17 meV per atom above another structure of this formula, one built by analogy in space group C2/c."]}, "run_times": {"this_property": ["HSE06 single point with band energies (68 atoms, 4 k-points, bands at 3 k-points): 72 s on 32 vCPUs (AMD EPYC).", "r²SCAN single point with independent-particle optics, 2 runs (68 atoms, 18 k-points): 2.1 min (1 k-point for the optics, 256 empty bands) and 26 min (370 empty bands) on 16 vCPUs (AMD EPYC).", "Together these used 8.2 vCPU-hours."]}}